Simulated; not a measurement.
{"formula": "SrCaFe2As2F2", "space_group": "P4mm", "property": "band gap", "method": {"name": "HSE06, without phonons or spin–orbit coupling", "program": "dft", "known_error": "In our tests on 44 magnetic insulators of 3d metals, HSE06 missed the measured gap, mostly an edge of absorption, by 0.7 eV on average, and was usually too wide."}, "notes": ["Whether the gap is direct is judged in the zone of the magnetic cell, which is twice as large as the crystal's primitive cell and folds its bands.", "HSE06 can hold up moments and open a false gap in a compound that is really a metal, as many with one d electron or a mixed valence are.", "The remaining notes are on the crystal's structure and ground state.", "In square sheets of Fe in tetrahedra, r²SCAN gives moments that are too large, and often a gap. Real crystals with such sheets are mostly metals, with smaller moments or, as in FeSe and LiFeAs, no magnetic order.", "r²SCAN can choose the wrong magnetic order, or give one to a crystal that really has none."], "caution": "The crystal's structure or ground state is in some doubt; see the notes after the results.", "structure": {"cell": {"a": 3.978, "c": 8.791}, "sites": [["Sr", "1a", 0, 0, 0], ["Ca", "1b", 0.5, 0.5, 0.3082], ["Fe", "2c", 0.5, 0, 0.6487], ["As", "1a", 0, 0, 0.488], ["As", "1b", 0.5, 0.5, 0.811], ["F", "2c", 0.5, 0, 0.1664]], "relaxed_in": "r²SCAN", "starting_structure": "a calculated one from the Open Quantum Materials Database"}, "values": {"band_gap_eV": 1.18, "gap_type": "direct", "least_direct_gap_eV": 1.18}, "ground_state": {"method": "r²SCAN", "program": "dft", "energy_above_hull_meV_per_atom": 4, "band_gap_eV": 0.43, "magnetic_order": "antiferromagnetic"}, "notes_on_the_results": {"notes": ["The remaining notes are on the crystal's structure and ground state.", "In its magnetic order, a distortion strains the crystal by up to 1.5%, which is averaged out in the structure that is given."]}, "run_times": {"this_property": ["HSE06 single point with band energies (16 atoms, 32 k-points, bands at 4 k-points, spin-polarised): 1.7 min on 16 vCPUs (AMD EPYC)."]}}